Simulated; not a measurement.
{"formula": "ZrOTe", "space_group": "P4/nmm", "property": "point defect", "of": {"defect": "N on O's site"}, "method": {"name": "HSE06 supercell at one k-point, with the atoms held where r²SCAN+rVV10 left them after a search in PBEsol, and corrected for its size", "program": "VASP 6.6.1, with our DFT code for the band gap and the permittivities, and pydefect 0.10.1 for the correction"}, "notes": ["Charges from +1 to −1 were calculated, in a supercell of 48 atoms whose images lie 10.3 Å apart. There, at one mean-value k-point, away from Γ, VASP relaxed eight defect structures with PBEsol, and then, with r²SCAN+rVV10, the best at each charge that the defect held. A relaxation stops, often at its first step in the second functional, once it is predicted to gain under 4 meV more in the first or 8 meV in the second, and that gain is counted. One that runs out of steps may have up to 50 meV left. The size correction (after Kumagai and Oba) uses a static permittivity of 11 to 24 by axis.", "Only the nearest neighbours are listed, so longer bonds may be left out.", "A shallow level's depth isn't the hybrid's own, since the model takes its mass and permittivity from the study in r²SCAN.", "The remaining notes are on the crystal's structure and ground state.", "With spin–orbit coupling a gap in r²SCAN+rVV10 is usually too narrow, so it needn't be nearer the real one than the gap without."], "caution": "Some of these results are doubtful; see the notes after them.", "values": {"host_band_gap_eV": 1.29, "stable_charges": [0, -1], "transition_levels": [{"charges": "0/-1", "above_valence_band_eV": 0.02, "below_conduction_band_eV": 1.27, "kind": "shallow acceptor"}]}, "structure": {"origin_choice": 2, "cell": {"a": 3.646, "c": 8.987}, "sites": [["Zr", "2c", 0.25, 0.25, 0.1334], ["O", "2a", 0.75, 0.25, 0], ["Te", "2c", 0.25, 0.25, 0.6818]], "relaxed_in": "r²SCAN+rVV10", "starting_structure": "a calculated one from the Alexandria database"}, "ground_state": {"method": "r²SCAN+rVV10", "program": "our DFT code", "energy_above_hull_meV_per_atom": 21, "magnetic_order": "none"}, "notes_on_the_results": {"notes": ["VASP then ran HSE06 on two of the defect's structures and on the perfect cell, with the atoms held. Those are the states that were stable in r²SCAN or might become so, and the hybrid hasn't tested any other charge. The valence-band top is the perfect cell's highest level, moved by r²SCAN's step from its k-point to the true top, and the gap of 1.3 eV is HSE06's by our DFT code. These values leave out spin–orbit coupling, which narrows the ground state's gap by 0.23 eV.", "As the Fermi level rises through the gap, the defect's charge goes from 0 to −1. (0/−1) is shallow: no deeper state of its hole was found, and a hydrogen-like model with a calculated band mass of 0.44 free-electron masses binds it by roughly 0.018 eV. No positive state was found to be stable in the gap.", "Counting from the valence-band top, the study from r²SCAN+rVV10's energies, in the same gap, has (0/−1) shallow, about 0.018 eV from the valence-band top by a hydrogen-like model.", "At a charge of −1, it has 4 Zr at 2.12 Å and 4 O at 2.61 Å, where O had 4 Zr at 2.18 Å and 4 O at 2.58 Å.", "In HSE06 some of the charge is in a band at a charge of 0, so that state is left out.", "These further numbers aren't settled. A state at a charge of 0 isn't counted, since some of the charge is in a band. If it is counted, then by HSE06's own states, at 0 and −1, (0/−1) lies 0.20 eV above the valence-band top. The energy of so spread a hole depends on the cell. At its one k-point, the perfect crystal's highest filled level lies 0.08 eV below the valence-band top, and the hole gains up to 0.14 eV by exchange with itself.", "The remaining notes are on the crystal's structure and ground state.", "At its size, the gap in r²SCAN+rVV10 is typically 20 to 40% too narrow, by our tests, and can be under half the real one."], "on_the_method": {"known_error": "Only two deep acceptors' levels were checked, which were 0.06 and 0.13 eV deeper than measured."}}, "run_times": {"this_property": ["Our DFT code, r²SCAN single point, 2 runs (6 atoms): 6 s (100 k-points) and 6 s (294 k-points) on 4 vCPUs (AMD EPYC).", "Our DFT code, r²SCAN single point with band energies, 2 runs (6 atoms, 196 k-points): 7 s (bands at 17 k-points) and 11 s (bands at 123 k-points) on 4 vCPUs (AMD EPYC).", "Our DFT code, HSE06 single point with band energies (6 atoms, 128 k-points, bands at 2 k-points): 37 s on 16 vCPUs (Intel Xeon).", "Our DFT code, r²SCAN single point with band energies (6 atoms, 144 k-points, bands at 4 k-points): 7 s on 4 vCPUs (Intel Xeon).", "Our DFT code, r²SCAN DFPT Γ-point phonons, permittivity and Born charges with their ground state (6 atoms, 196 k-points, 1,176-point k-mesh for the density and further k-points of its own for the field's response): 56 s on 16 vCPUs (Intel Xeon).", "pydefect, finite-size charge corrections, 8 runs: 2 to 3 s each on 4 vCPUs, summing to 17 s.", "Its runs, timed or not, include those on the perfect crystal, and the semilocal search for the defect's structures."]}}